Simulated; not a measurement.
{"formula": "BaTiO3", "space_group": "Pm-3m", "property": "a calculation that gave no result", "of": {"calculation": "a search for hops in a learned potential", "settings": {"ion": "O", "by": "interstitial"}}, "method": {"name": "a search for hops in a learned potential, for the crystal as relaxed in r²SCAN", "program": "UPET 0.3.1, and the DFT code"}, "notes": ["The remaining notes are on the crystal's structure and ground state.", "A measured crystal that otherwise matches it is reported with a distortion to a lower symmetry, which the calculated one lacks.", "The crystal lies 9 meV per atom above another structure of this formula, a measured one (COD 9016624) in space group R3m.", "A real form can lie above another if it is made at high pressure or temperature. DFT can also misrank two forms, as r²SCAN puts rutile above anatase, and hcp Co above bcc.", "The gap in r²SCAN is typically 20 to 30% too narrow, by our tests."], "caution": "Some of these results are doubtful; see the notes after them.", "structure": {"cell": {"a": 3.994}, "sites": [["Ba", "1a", 0, 0, 0], ["Ti", "1b", 0.5, 0.5, 0.5], ["O", "3c", 0, 0.5, 0.5]], "relaxed_in": "r²SCAN", "starting_structure": "a calculated one from the Materials Project"}, "ground_state": {"method": "r²SCAN", "program": "dft", "energy_above_hull_meV_per_atom": 9, "magnetic_order": "none"}, "notes_on_the_results": {"notes": ["No barrier is given for interstitial O, since the search in the learned potential failed to reach the saddle of a hop that may decide the barrier, and a second search, in PET-OMat, gave no sound path either. So DFT had no sound path to calculate. The search ran in the learned potential PET-MAD, in a supercell of 80 atoms that repeats every 11.3 Å, with the crystal's lattice held. The interstitial and its saddles were then relaxed again in a cell of 320 atoms (16.0 Å), whose energies are given. The potential has no notion of charge. In PET-MAD the perfect supercell is slightly unstable: relaxed from small random shifts, its atoms end up to 0.12 Å from their sites, and its energy falls by 6.8 meV per atom, or 0.55 eV in all. The hops are those of the distorted supercell, with one of each kind standing for the rest. The interstitial is at (0.09, 0.36, 0.50), with 1 Ti at 1.94 Å and 1 O at 1.44 Å. Energies are counted from the interstitial's lowest form. The lowest hops are one of 0.68 Å, with its saddle at 0.33 eV; another of 0.68 Å, at 0.34 eV; another of 0.68 Å, at 0.37 eV; one in which 2 atoms move together, by 2.16 and 2.16 Å, at 0.71 eV in the smaller cell; one of 3.03 Å, at 0.75 eV in the smaller cell. A saddle that is given only for the smaller cell couldn't be followed into the larger. Of 20 candidate hops, 6 were followed to a saddle. As the potential relaxes them, without DFT, the hops that it followed to a saddle cross the crystal along ⟨100⟩ at 0.71 eV, which is at best an upper limit. That figure doesn't count as a value. Halfway along, and roughly relaxed by the potential in the smaller cell, 2 hops whose saddles weren't reached lie at 0.01 eV and 0.05 eV. The search broke down there, so that is no result. Every barrier, place, length and energy here, but the perfect crystal's, comes from structures that the learned potential relaxed and DFT didn't. Fixed settings of the search for hops, unless a run says otherwise: BFGS relaxes the defect's forms to 0.015 eV/Å or for 150 steps, whichever comes first. A band starts with 5 to 9 images between its ends, and has springs of 1 eV/Å² and the improved tangent. FIRE moves it to 0.3 eV/Å or for 25 steps, and then, with its top image climbing and looser limits for the others, to 0.04 eV/Å or for 80 steps. A band that passes a resting place is split there. A top image that hasn't settled is then moved on its own, by BFGS. A hop is given up if its ends relax to other places, if over 0.12 eV/Å is left on its top image, or if an atom jumps over 2.2 Å between images. In a larger cell BFGS relaxes each form and saddle to 0.01 eV/Å or for 110 steps, with a saddle kept from moving along its band. Any band still running 120 minutes into the search is stopped, and so is any relaxation at 180 minutes. Within one search, any second potential only recalculates the energies, with no atom moved, and its figures aren't given here.", "In hindsight, the atoms don't move in step in the hop whose moves are 2.16 and 2.16 Å, though they're said to move together. At the top of its path, at least one of them has under a third of the fastest one's pace, for the length of its move."]}, "run_times": {"this_calculation": ["The learned potential PET-MAD, relaxations and nudged elastic bands for an interstitial's hops (81 atoms, at least 6 paths, minima and saddles relaxed again with 321 atoms): 91 min on 16 vCPUs (AMD EPYC).", "The learned potential PET-OMat, relaxations and nudged elastic bands for an interstitial's hops (81 atoms, at least 3 paths, minima and saddles relaxed again with 321 atoms): 17 min on 16 vCPUs (AMD EPYC).", "Together these used 29 vCPU-hours."]}}